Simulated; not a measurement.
{"formula": "PdSe2", "space_group": "Pbca", "property": "an insulator's gap by self-consistent GW, the same whatever the starting functional", "method": {"name": "QSGW, starting from the crystal as relaxed in r²SCAN", "program": "VASP 6.6.1; our DFT code", "as_run": ["QSGW, by VASP on top of our DFT code's G₀W₀, on the structure that r²SCAN relaxed in our DFT code, without spin–orbit coupling or phonons. Starting from HSE06, the levels and orbitals are iterated in both G and the screening."], "by_quantity": ["band gap, least direct gap: QSGW"], "in_general": "Quasiparticle self-consistent GW iterates the levels and orbitals until they reproduce themselves, so it doesn't depend on the starting functional. Its screening lacks the attraction between electrons and holes and is too weak, so its gaps were 0.55 eV wider than measured ones on average over 154 crystals (Großmann and colleagues, 2025). Spin–orbit coupling and phonons, which both narrow gaps, are left out. Our DFT code calculates the first step and VASP the further cycles. Our own scripts extrapolate the first step in plane waves and k-points, add the cycles' change, corrected for their coarse mesh, and interpolate onto denser bands."}, "notes": ["QSGW, by VASP on top of our DFT code's G₀W₀, on the structure that r²SCAN relaxed in our DFT code, without spin–orbit coupling or phonons. Starting from HSE06, the levels and orbitals are iterated in both G and the screening."], "structure": {"cell": {"a": 5.763, "b": 5.905, "c": 8.142}, "sites": [["Pd", "4a", 0, 0, 0], ["Se", "8c", 0.1113, 0.119, 0.4111]], "relaxed_in": "r²SCAN", "starting_structure": "a measured one from the Crystallography Open Database"}, "values": {"band_gap_by_QSGW_in_eV": 1.13, "least_direct_gap_by_QSGW_in_eV": 1.65}, "notes_on_the_results": {"notes": ["Band gap by QSGW: 1.13 eV, indirect, from Γ to a point near k = (0.32, 0.41, 0). The least direct gap is 1.65 eV, at a point near k = (0.29, 0, 0). Here k is in the reciprocal axes of the conventional cell.", "Between the two edge states HSE06 gives a gap of 1.00 eV, one step of GW from it gives 1.18 and QSGW gives 1.13."], "on_the_method": {"caveats": ["The numerical error is about ±0.12 eV, its largest part from the first step's extrapolations."], "uncertainty_of_the_calculation": {"band gap": "0.12 eV"}}}, "run_times": {"this_calculation": ["Our DFT code, G₀W₀@HSE06 quasiparticle energies with their ground state, 2 runs (12 atoms, 729 bands, 100 eV screening cutoff): 9.7 min (2 k-points) and 2.0 h (8 k-points) on 4 vCPUs (AMD EPYC).", "Our DFT code, G₀W₀@HSE06 quasiparticle energies with their ground state, 4 runs (12 atoms): from 2.6 min (2 k-points, 777 bands, 105 eV screening cutoff) to 59 min (2 k-points, 2,738 bands, 260 eV screening cutoff) on 16 vCPUs, summing to 95 min.", "Our DFT code, r²SCAN single point with band energies (12 atoms, 90 k-points, bands at 8 k-points): 12 s on 4 vCPUs (AMD EPYC)."]}}